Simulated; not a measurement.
{"formula": "KSmPdO3", "space_group": "C2/m", "property": "electric field gradients and quadrupole couplings", "method": {"name": "r²SCAN", "program": "our DFT code", "known_error": "In our tests on 74 crystals, 83 quadrupole couplings of various elements lay typically 10% from the measured ones, and within 25% four times in five, though small ones can be far off."}, "notes": ["The gradients are for atoms at rest. Vzz is the tensor's principal value of largest size. A coupling is the size of eQVzz/h, for the isotope's tabulated quadrupole moment Q (Stone, IAEA, INDC(NDS)-0833, 2021). A site's number counts its element's sites in the structure's order.", "Any hyperfine field from the 4f moments of Sm is left out.", "The remaining notes are on the crystal's structure and ground state.", "Sm is calculated as trivalent, with its 4f electrons held in the core, so their moment and levels are left out. Its PAW file is pslibrary's, regenerated with an added f projector that was set by agreement with VASP.", "Sm's empty 4f level may really lie below the conduction band, and narrow the gap."], "caution": "The crystal's structure or ground state is in some doubt; see the notes after the results.", "values": {"sites": {"K": {"Vzz_1e21_V_per_m2": -1.09, "asymmetry": 0.32, "Vzz_axis": "at 54° to its shortest bond (to O)", "isotope": "39K", "quadrupole_coupling_size_MHz": 1.59, "highest_NQR_line_MHz": 0.811}, "Sm": {"Vzz_1e21_V_per_m2": null}, "Pd": {"Vzz_1e21_V_per_m2": null}, "O1": {"Vzz_1e21_V_per_m2": 13.4, "asymmetry": 0.24, "isotope": "17O", "quadrupole_coupling_size_MHz": 8.29, "highest_NQR_line_MHz": 2.46}, "O2": {"Vzz_1e21_V_per_m2": 7.19, "asymmetry": 0.03, "isotope": "17O", "quadrupole_coupling_size_MHz": 4.45, "highest_NQR_line_MHz": 1.33}, "O3": {"Vzz_1e21_V_per_m2": 9.88, "asymmetry": 0.01, "isotope": "17O", "quadrupole_coupling_size_MHz": 6.11, "highest_NQR_line_MHz": 1.83}}}, "structure": {"cell": {"a": 13.119, "b": 3.922, "c": 7.361, "beta": 104.68}, "sites": [["K", "4i", 0.1433, 0, 0.0642], ["Sm", "4i", 0.1496, 0, 0.5774], ["Pd", "4i", 0.4933, 0, 0.7252], ["O", "4i", 0.0063, 0, 0.309], ["O", "4i", 0.3305, 0, 0.6325], ["O", "4i", 0.3474, 0, 0.2239]], "relaxed_in": "r²SCAN", "starting_structure": "a measured one from the Crystallography Open Database"}, "ground_state": {"method": "r²SCAN", "program": "our DFT code", "energy_above_hull_meV_per_atom": 0, "magnetic_order_without_4f_moments": "none"}, "notes_on_the_results": {"notes": ["In 10²¹ V/m², Vzz comes out as −8.82 (asymmetry 0.67) at Sm. That isn't given as a value, since the 4f electrons are frozen as a round shell, which leaves out their own gradient.", "In 10²¹ V/m², Vzz comes out as −7.22 (asymmetry 0.32) at Pd. That isn't given as a value, since it's what is left of large parts that cancel, on which our codes have disagreed.", "The remaining notes are on the crystal's structure and ground state.", "In our tests on compounds of Rh, Ir, Pd, Pt or Au with oxygen or a halogen, so narrow a gap in r²SCAN was typically 45 to 65% narrower than HSE06's, which may itself be too wide."]}, "run_times": {"this_property": ["Our DFT code, r²SCAN single point with electric field gradients (12 atoms, 225 k-points): 21 s on 4 vCPUs (AMD EPYC)."]}}